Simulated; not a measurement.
{"guest": "Cl", "face": "Rh(111)", "about": "Cl in place of Rh, from the face inwards. That bears on whether it gathers at the face of a growing film of Rh, or is buried in it. The face was cut from the crystal with a = 3.81 Å. In r²SCAN+rVV10 a thinner clean slab has a lower magnetic state, which isn't used.", "method": "Plane-wave PAW DFT in VASP 6.6.1, with its usual datasets at 450 eV. rev-vdW-DF2 made the structures, from the proposals of the learned potential PET-MAD. RPBE, BEEF-vdW and r²SCAN+rVV10 are single points on those, with all lengths scaled to each one's own lattice. The face is an ideal one, in a small cell with no other defect, and energies are electronic unless they say otherwise. The slab is Rh54, 10.9 Å thick with its lowest 18 atoms held, in a cell of 0.56 nm² by 24.5 Å. Its k-mesh is 3×3 for structures and 4×4 shifted for energies, which are extrapolated from a Gaussian smearing of 0.2 eV, and have a dipole correction. The slab's runs have no spin, and each state was tested for a magnet from one start in rev-vdW-DF2. Against rev-vdW-DF2's, lengths are +1.2% in RPBE, +1.2% in BEEF-vdW, -0.3% in r²SCAN+rVV10. The guest is counted from HCl less ½ H2, in the gas, and the atom that it replaces from solid Rh.", "search": "One Rh atom was replaced in each of 3 of its planes. At each site, PET-MAD relaxed 32 starts up to 1.5 Å off the site, and DFT the lowest one or two that stayed within 2.4 Å of it and left the other atoms on theirs. Any structure in which whole planes of the film had slid was set aside, even if lower, since these values are for the unfaulted film. The guest may be lower between the atoms, on top of the face, or where a neighbour has filled the site, none of which is sought here, and nor is any barrier.", "known_errors": ["Our check against measurements, mostly quoted ones, had only lone atoms in pure metals, with no halogen and only two on a lattice site. It added the interstitials' zero-point energies. For the deepest H's energy against the enthalpy of solution in the bulk, in 14 cases (H), rev-vdW-DF2 was off by a mean 0.11 eV (24% of their mean size), and by 21% in the changes between them, which met our mark. The first figure is 42% in RPBE, 52% in BEEF-vdW and 23% in r²SCAN+rVV10. For the face's state against the deepest, beside the enthalpy of segregation, in 15 cases (C, S, Si and H), rev-vdW-DF2 was off by a mean 0.29 eV (23% of their mean size), and by 56% in the changes between them, which missed our mark. The first figure is 25% in RPBE, 25% in BEEF-vdW and 30% in r²SCAN+rVV10. Those on a lattice site were off by 0.70 eV (50%) and 0.75 eV (79%), against measurements that we had marked beforehand as weak.", "In random samples, the differences between a case's states and tops moved by a mean 0.01 eV (1% of their mean size) and at most 0.10 eV, in 174 cases, with two more k-points each way in rev-vdW-DF2. Lone atoms' formation energies then moved by a mean 0.01 eV (1% of their mean size) and at most 0.14 eV, in 171 cases. The Bader charges' grid wasn't tested.", "Our DFT code, a second code with its own datasets, differed on the energies between states and tops by a mean 0.02 eV (1% of their mean size) and at most 0.14 eV, in 122 cases, and in r²SCAN+rVV10 by a mean 0.02 eV (1% of their mean size) and at most 0.15 eV, in 122 cases. It didn't repeat the formation energies.", "On lattice sites, a larger slab moved those differences in rev-vdW-DF2 by a mean 0.11 eV (13% of their mean size) and at most 0.53 eV, in 18 cases, and the formation energies by a mean 0.09 eV (5% of their mean size) and at most 0.59 eV, in 20 cases.", "Between the atoms, a larger slab moved those differences in rev-vdW-DF2 by a mean 0.08 eV (4% of their mean size) and at most 0.37 eV, in 9 cases, and the formation energies by a mean 0.05 eV (4% of their mean size) and at most 0.20 eV, in 9 cases.", "With three times the starts, on the same potential, 1 of 119 states and 1 of 15 tops were new or over 0.05 eV lower."], "sites": [{"site_under_the_outermost_atoms_Å": 0.0, "outcome": "No minimum was found with the guest on that site. DFT's starts ended 4 with the guest over 2.4 Å from the site."}, {"site_under_the_outermost_atoms_Å": 2.2, "the_guest_lies": "in the site", "formation_energy_eV": {"rev-vdW-DF2": 3.37, "RPBE": 3.9, "BEEF-vdW": 3.5, "r²SCAN+rVV10": 3.56, "range": "0.53 eV, 15% of their mean size", "signs": "agree"}, "energy_over_that_at_4.3_Å_eV": {"rev-vdW-DF2": -0.08, "RPBE": -0.07, "BEEF-vdW": -0.04, "r²SCAN+rVV10": -0.08, "range": "0.04 eV, of values near zero", "signs": "agree"}, "in_rev-vdW-DF2": {"move_off_the_site_Å": 0.68, "height_over_the_clean_face's_outermost_atoms_Å": -1.48, "nearest_neighbours_Å": {"Rh": [2.3, 2.3, 2.32, 2.76, 2.78, 2.79]}, "bader_charge_e": -0.28, "largest_move_of_a_film_atom_Å": 0.17, "it_and_its_neighbours_Å": "Cl 0.00 0.00 -1.48; Rh -0.02 1.65 0.12; Rh 1.43 -0.86 0.12; Rh -1.47 -0.86 0.10; Rh 1.34 2.32 -2.17; Rh 2.69 -0.02 -2.17; Rh -1.38 2.32 -2.17"}}, {"site_under_the_outermost_atoms_Å": 4.3, "the_guest_lies": "in the site", "formation_energy_eV": {"rev-vdW-DF2": 3.44, "RPBE": 3.97, "BEEF-vdW": 3.54, "r²SCAN+rVV10": 3.64, "range": "0.53 eV, 15% of their mean size", "signs": "agree"}, "in_rev-vdW-DF2": {"move_off_the_site_Å": 0.52, "height_over_the_clean_face's_outermost_atoms_Å": -4.42, "nearest_neighbours_Å": {"Rh": [2.34, 2.36, 2.42, 2.72, 2.73, 2.76, 2.8, 2.85]}, "bader_charge_e": -0.33, "largest_move_of_a_film_atom_Å": 0.1, "it_and_its_neighbours_Å": "Cl 0.00 0.00 -4.42; Rh 0.96 2.13 -4.31; Rh 2.34 -0.30 -4.31; Rh 0.93 0.50 -6.60; Rh -0.43 1.28 -2.06; Rh -1.80 2.06 -4.33; Rh 0.93 -1.07 -2.06; Rh 0.92 -2.65 -4.32; Rh -1.81 0.50 -6.58"}}], "run_times": ["rev-vdW-DF2 single points on a crystal at several volumes in VASP (1 atoms): 361 s on 16 vCPUs (AMD EPYC).", "RPBE single points on a crystal at several volumes in VASP (1 atoms): 28 s on 16 vCPUs (Intel Xeon).", "BEEF-vdW single points on a crystal at several volumes in VASP (1 atoms): 242 s on 16 vCPUs (Intel Xeon).", "r²SCAN+rVV10 single points on a crystal at several volumes in VASP (1 atoms): 82 s on 16 vCPUs (AMD EPYC).", "a search with the learned potential PET-MAD, 4 runs (54 atoms): 54 to 104 s each on 16 vCPUs (AMD EPYC).", "rev-vdW-DF2 relaxation of a slab in VASP, with the learned potential PET-MAD choosing the steps, 9 runs (54 atoms): 1,055 to 3,077 s each on 16 vCPUs (AMD EPYC).", "rev-vdW-DF2 single point on a slab in VASP, with Bader's charges by critic2, 4 runs (54 atoms): 802 to 1,159 s each on 16 vCPUs (AMD EPYC).", "RPBE, BEEF-vdW and r²SCAN+rVV10 single points on a slab in VASP, 3 runs (54 atoms): 2,144 to 6,464 s each on 16 vCPUs (AMD EPYC, Intel Xeon).", "rev-vdW-DF2 test for spin in VASP, 3 runs (54 atoms): 2,343 to 7,492 s each on 16 vCPUs (AMD EPYC, Intel Xeon).", "rev-vdW-DF2 relaxation of a molecule, and its single points in four functionals, in VASP, 2 runs (2 atoms): 132 to 182 s each on 16 vCPUs (AMD EPYC)."]}